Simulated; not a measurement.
{"formula": "C12H18Cl2N2PdS", "space_group": "P-1", "property": "relaxed structure and formation energy", "method": {"name": "r²SCAN+rVV10", "program": "dft", "known_error": "On molecular and organic crystals with hydrogen in our tests, none with a Hubbard U, it put 14 formation energies 0.1 eV per atom below their measured enthalpies, and made volumes 5% too small, on average. Its competing phases and elements may have used any of our builds. Put on one zero, their energies agreed within 0.13 meV per atom in nine of ten, but about one magnetic run in fifty ended in another state."}, "notes": ["The hull is built from a list of measured and predicted phases of these elements, in the same method. Most of those were relaxed by a learned potential and then loosely by DFT, which in a few left the potential's cell as it was.", "In our tests the cohesive energies of 22 transition metals missed by 0.4 eV per atom on average, and a compound carries its elements' errors in proportion.", "The formation energy leaves out zero-point energy, which matters with so much hydrogen.", "The cohesive energy is relative to free atoms, and not to free molecules.", "An organic compound can lie far above the hull and still keep, since its bonds change only over high barriers.", "The groups are judged by their atoms' distances, and leave out bonds to metals.", "A label such as N1 counts that element's sites, in the structure's order.", "Our list of phases has no other structure of this formula, so none was compared.", "In a crystal of molecules, the gap in r²SCAN+rVV10 was typically 35 to 45% narrower than by G₀W₀ in our tests."], "structure": {"cell": {"a": 7.924, "b": 8.323, "c": 11.28, "alpha": 93.62, "beta": 101.94, "gamma": 100.07}, "sites": [["N", "2i", 0.2322, 0.3748, 0.1833], ["N", "2i", 0.2643, 0.0118, 0.4085], ["H", "2i", 0.0937, 0.2467, 0.7576], ["H", "2i", 0.0929, 0.352, 0.5555], ["H", "2i", 0.1191, 0.58, 0.1476], ["H", "2i", 0.1478, 0.7817, 0.6241], ["H", "2i", 0.1581, 0.4741, 0.018], ["H", "2i", 0.2028, 0.4947, 0.3426], ["H", "2i", 0.2942, 0.2559, 0.0337], ["H", "2i", 0.3109, 0.3267, 0.3657], ["H", "2i", 0.3708, 0.0142, 0.5914], ["H", "2i", 0.3607, 0.7428, 0.0758], ["H", "2i", 0.3869, 0.7742, 0.2964], ["H", "2i", 0.4016, 0.2272, 0.7289], ["H", "2i", 0.4172, 0.138, 0.2843], ["H", "2i", 0.4184, 0.5118, 0.6798], ["H", "2i", 0.435, 0.0508, 0.1402], ["H", "2i", 0.4822, 0.3517, 0.1453], ["H", "2i", 0.4794, 0.5842, 0.0859], ["H", "2i", 0.4848, 0.4023, 0.565], ["Pd", "2i", 0.0095, 0.7879, 0.8359], ["C", "2i", 0.0047, 0.8088, 0.3225], ["C", "2i", 0.0067, 0.7512, 0.4355], ["C", "2i", 0.1395, 0.8243, 0.5346], ["C", "2i", 0.1374, 0.9389, 0.3153], ["C", "2i", 0.2137, 0.5197, 0.1132], ["C", "2i", 0.2647, 0.9542, 0.5166], ["C", "2i", 0.3025, 0.4338, 0.3152], ["C", "2i", 0.3491, 0.2799, 0.1316], ["C", "2i", 0.36, 0.1214, 0.1867], ["C", "2i", 0.3873, 0.6396, 0.1275], ["C", "2i", 0.4683, 0.6969, 0.2616], ["C", "2i", 0.4788, 0.5526, 0.3383], ["S", "2i", 0.1386, 1.0035, 0.1655], ["Cl", "2i", 0.1664, 0.5809, 0.8048], ["Cl", "2i", 0.2631, 0.986, 0.8701]], "relaxed_in": "r²SCAN+rVV10", "before_relaxation": {"source": "a measured one from the Crystallography Open Database", "space_group": "P-1", "cell": {"a": 7.946, "b": 8.547, "c": 11.328, "alpha": 94.12, "beta": 101.2, "gamma": 101.22}, "sites": [["N", "2i", 0.2378, 0.3614, 0.1806], ["N", "2i", 0.2574, 0.013, 0.4046], ["H", "2i", 0.0644, 0.2551, 0.756], ["H", "2i", 0.0637, 0.3512, 0.5657], ["H", "2i", 0.1329, 0.5543, 0.137], ["H", "2i", 0.1371, 0.7834, 0.6007], ["H", "2i", 0.1783, 0.4646, 0.0256], ["H", "2i", 0.2221, 0.4741, 0.3429], ["H", "2i", 0.3108, 0.2454, 0.0431], ["H", "2i", 0.3234, 0.3342, 0.3592], ["H", "2i", 0.3335, 0.0071, 0.5803], ["H", "2i", 0.3711, 0.7166, 0.0845], ["H", "2i", 0.3938, 0.7478, 0.2905], ["H", "2i", 0.4165, 0.2478, 0.7317], ["H", "2i", 0.4194, 0.1412, 0.2697], ["H", "2i", 0.4298, 0.5085, 0.689], ["H", "2i", 0.4362, 0.0595, 0.1447], ["H", "2i", 0.4713, 0.3373, 0.1435], ["H", "2i", 0.4756, 0.5783, 0.0937], ["H", "2i", 0.4803, 0.4148, 0.5815], ["Pd", "2i", 0.0031, 0.7985, 0.8342], ["C", "2i", 0.0156, 0.7963, 0.3136], ["C", "2i", 0.0169, 0.7404, 0.4268], ["C", "2i", 0.1353, 0.8196, 0.5251], ["C", "2i", 0.1397, 0.9318, 0.3117], ["C", "2i", 0.2201, 0.5027, 0.111], ["C", "2i", 0.2525, 0.9536, 0.5119], ["C", "2i", 0.3074, 0.4236, 0.3132], ["C", "2i", 0.3544, 0.2701, 0.1299], ["C", "2i", 0.3654, 0.1181, 0.1841], ["C", "2i", 0.3918, 0.626, 0.1278], ["C", "2i", 0.4679, 0.6841, 0.2598], ["C", "2i", 0.4819, 0.5449, 0.3332], ["S", "2i", 0.1427, 0.9993, 0.1631], ["Cl", "2i", 0.1584, 0.5994, 0.807], ["Cl", "2i", 0.2539, 0.9943, 0.859]]}}, "values": {"formation_energy_eV_per_atom": -0.153, "energy_above_hull_meV_per_atom": 198, "cohesive_energy_eV_per_atom": 4.44, "band_gap_eV": 2.32, "gap_is_direct": false, "least_direct_gap_eV": 2.41, "density_g_per_cm3": 1.86, "volume_Å3_per_atom": 9.9, "magnetic_order": "none", "covalent_groups_of_non_metals_per_formula_unit": {"C12H18N2S": 1}, "dimensions_of_bonding": 0, "is_polar": false, "nearest_neighbours_Å": {"H–C": 1.08, "N–C": 1.32, "C–S": 1.81, "N–Pd": 2.11, "Pd–Cl": 2.31}, "neighbours": {"N1": "3 C (1 at 1.49 and 2 at 1.50 Å) and 1 Pd at 2.11 Å", "N2": "2 C at 1.32 and 1.34 Å (117° apart)", "H1, H2, H3, H4, H5, H6, H7, H8, H9, H10, H11, H12, H13, H14, H15, H16, H17 and H18": "1 C at 1.08 to 1.10 Å", "Pd": "1 N at 2.11 Å, 1 S at 2.26 Å and 2 Cl at 2.31 and 2.34 Å [PdNSCl₂ square, angles 87 to 95°]", "C1, C2 and C3": "1 H at 1.08 Å and 2 C at 1.39 Å (C–C–C 117 to 119°)", "C4": "1 N at 1.32 Å, 1 C at 1.39 Å (N–C–C 125°) and 1 S at 1.81 Å", "C5, C7 and C8": "2 H at 1.09 Å (108° apart), 1 N at 1.49 to 1.50 Å and 1 C at 1.50 to 1.53 Å (N–C–C 112 to 113°)", "C6": "1 H at 1.08 Å, 1 N at 1.34 Å and 1 C at 1.39 Å (N–C–C 123°)", "C9": "2 H at 1.09 Å (110° apart), 1 C at 1.50 Å and 1 S at 1.81 Å (C–C–S 108°)", "C10, C11 and C12": "2 H at 1.09 to 1.10 Å (106 to 107° apart) and 2 C at 1.52 to 1.53 Å (C–C–C 111 to 112°)", "S": "2 C at 1.81 Å (102° apart) and 1 Pd at 2.26 Å", "Cl1 and Cl2": "1 Pd at 2.31 to 2.34 Å"}, "lowest_mixture_of_other_formulas": [{"formula": "CH4", "space_group": "I-43m", "share_of_atoms": 0.347, "formation_energy_eV_per_atom": -0.258, "structure_is_from": "the Materials Project"}, {"formula": "NH4Cl", "space_group": "P-43m", "share_of_atoms": 0.333, "formation_energy_eV_per_atom": -0.706, "structure_is_from": "the Materials Project"}, {"formula": "C", "share_of_atoms": 0.264}, {"formula": "PdS", "space_group": "P4_2/m", "share_of_atoms": 0.056, "formation_energy_eV_per_atom": -0.469, "structure_is_from": "the Materials Project"}], "energy_above_that_mixture_meV_per_atom": 198}, "measured": ["Measured at 100 K: a = 7.946 Å, b = 8.547 Å, c = 11.328 Å, α = 94.12°, β = 101.20° and γ = 101.22° (Inorganica Chimica Acta 393, 77, 2012; COD 1512704). The relaxed volume is 3.1% smaller. In the measured cell, the relaxed fractional coordinates put every atom but H within 0.19 Å of its measured place, and every H within 0.30 Å. A measured place of H is often rough, above all where it was found with X-rays, which hardly see H and put it too near the atom that it is bonded to."], "notes_on_the_results": {"notes": ["DFT reaches this structure both by itself and after a learned potential has taken the relaxation's first steps. No distortion of lower symmetry was looked for, except any that an order of spins or orbitals brings, so the crystal may be unstable against one.", "The strongest bonds, judged by their lengths, form separate PdC₁₂N₂H₁₈SCl₂ groups, and the shortest contact between those is H–H at 2.22 Å. Between atoms other than H it is C–Cl at 3.39 Å.", "The formation energy is relative to N₂ molecules, H₂ molecules, fcc Pd (ferromagnetic in r²SCAN+rVV10, unlike the real metal; the moments lower that metal by about 10 meV per Pd atom), graphite, orthorhombic S₈ and Cl₂ molecules.", "No moments survive from a start with parallel spins.", "The band gap is indirect, from the zone-boundary point k = (0.5, 0, −0.5) to the zone-boundary point k = (0, 0.5, −0.5). The least direct gap lies at the zone-boundary point k = (0, 0, 0.5). Here k is in the reciprocal axes of the conventional cell."]}, "run_times": {"relaxation_and_ground_state": ["The learned potential PET-MAD, first guess at the structure, which DFT may not use (72 atoms): 49 s on 4 vCPUs (AMD EPYC).", "r²SCAN+rVV10 single point, 2 runs (72 atoms, 18 k-points, spin-polarised): 44 to 50 s each on 16 vCPUs (Intel Xeon).", "r²SCAN+rVV10 relaxation, 4 runs (72 atoms): from 10 s (18 k-points, 2 steps) to 60 s (18 k-points, 15 steps) on 16 vCPUs, summing to 1.9 min.", "r²SCAN+rVV10 single point with band energies, 3 runs (72 atoms, 18 k-points): from 23 s (bands at 66 k-points) to 63 s (bands at 44 k-points) on 16 vCPUs, summing to 1.9 min.", "Together these used 88 vCPU-minutes."]}}